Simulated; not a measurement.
{"formula": "TaTe5", "space_group": "Cmcm", "property": "plasma frequency and Fermi velocity", "method": {"name": "r²SCAN+rVV10", "program": "The DFT code and BoltzTraP2 26.3.1", "known_error": "In our tests on 28 metals, its plasma frequencies missed the measured ones by 13% in the median and were mostly too high, most of all in the magnets Fe and FeSn, at 1.7 and 2.6 times the measured."}, "notes": ["BoltzTraP2 interpolated the bands from 723 irreducible k-points. The sums over the Fermi surface are at 300 K, without spin–orbit coupling. The plasma frequency is Drude's, unscreened. All electrons are taken to have one mean free path λ, which isn't calculated. Correlations that make electrons heavier are left out."], "structure": {"cell": {"a": 3.796, "b": 14.282, "c": 13.955}, "sites": [["Ta", "4c", 0, 0.1987, 0.25], ["Te", "4c", 0, 0.8477, 0.25], ["Te", "8f", 0, 0.2984, 0.0669], ["Te", "8f", 0, 0.4165, 0.6501]], "relaxed_in": "r²SCAN+rVV10", "starting_structure": "a calculated one from the Alexandria database"}, "values": {"plasma_frequency_eV": 3.32, "rms_fermi_velocity_1e5_m_per_s": 5.43, "resistivity_times_mean_free_path_1e-16_ohm_m2": 30.8, "lowest_plasma_frequency_eV": 0.76, "highest_plasma_frequency_eV": 4.48, "resistivity_times_mean_free_path_along_best_axis_1e-16_ohm_m2": 20.1, "resistivity_times_mean_free_path_along_worst_axis_1e-16_ohm_m2": 252}, "ground_state": {"method": "r²SCAN+rVV10", "program": "dft", "energy_above_hull_meV_per_atom": 67, "magnetic_order": "none"}, "notes_on_the_results": {"notes": ["The plasma frequency is 4.48 eV along c, 3.52 along a and 0.76 along b, with a root mean square of 3.32. On their own k-mesh, these sums have 0.45 states per eV and atom at the Fermi level.", "The resistivity times λ is 20.1 × 10⁻¹⁶ Ω m² along c, 22.9 along a and 252 along b, with a harmonic mean of 30.8."]}, "run_times": {"this_property": ["r²SCAN+rVV10 single point with band energies, 7 runs (12 atoms, 225 k-points): from 19 s (bands at 50 k-points) to 4.3 min (bands at 723 k-points) on 16 vCPUs (AMD EPYC), summing to 7.2 min.", "BoltzTraP2, band interpolation and Boltzmann transport, 4 runs (12 atoms, 6 bands): from 3 s (50 irreducible k-points) to 5 s (723 irreducible k-points) on 4 vCPUs (AMD EPYC), summing to 15 s.", "Together these used 1.9 vCPU-hours."]}}